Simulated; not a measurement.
{"formula": "MoO2Br2", "space_group": "Pmm2", "property": "refractive index and optical absorption", "method": {"name": "r²SCAN+rVV10 by independent particles, moved to HSE06's gap, without excitons, local fields, phonons or spin–orbit coupling", "program": "dft", "known_error": "In our tests on 54 crystals with direct gaps over 1.2 eV, it missed the refractive index measured below the gap by 3% on average, while Abbe numbers were about a quarter too high, and absorption near the edge was often only half the measured."}, "notes": ["Local fields would lower the index and the absorption most for light polarised perpendicular to its layers. In our tests on four layered semiconductors, that index less the one within the layers was 0.2 to 0.6 too high, so a large birefringence may be half the real one, and a small one many times too small or of the wrong sign.", "The onsets share the error of HSE06's gap. We have no test on such crystals, and in our tests on other compounds of early transition metals HSE06 was usually wider than the measured gap, mostly an edge of absorption, by 0.4 to 1.0 eV.", "Coordinates of k are in the reciprocal axes of the conventional cell."], "caution": "Some of these results are doubtful; see the notes after them.", "values": {"refractive_index_at_long_wavelengths": 2.61, "electronic_permittivity": 6.98, "refractive_index_at_589_nm": 3.54, "refractive_index_at_589_nm_by_polarisation": {"along a": 6.4, "along b": 1.92, "along c": 2.3}, "birefringence_at_long_wavelengths": 0.862, "birefringence_at_589_nm": 4.475, "abbe_number": null, "onset_of_direct_absorption_at_1_per_μm_eV": 1.54, "onset_above_band_gap_eV": 0.07, "onset_of_direct_absorption_at_10_per_μm_eV": 1.6, "direct_absorption_at_589_nm_per_μm": 21, "efficiency_of_an_ideal_solar_cell_0.5_μm_thick_by_direct_absorption_percent": 29.7}, "structure": {"cell": {"a": 3.708, "b": 8.442, "c": 3.98}, "sites": [["Mo", "1a", 0, 0, 0], ["O", "1a", 0, 0, 0.4276], ["O", "1c", 0.5, 0, 0.9271], ["Br", "2g", 0, 0.2884, 0.9016]], "relaxed_in": "r²SCAN+rVV10", "starting_structure": "a calculated one from the Alexandria database"}, "ground_state": {"method": "r²SCAN+rVV10", "program": "dft", "energy_above_hull_meV_per_atom": 33, "magnetic_order": "none"}, "notes_on_the_results": {"notes": ["Every transition is moved up by 0.40 eV, which makes the least direct gap 1.54 eV, as in HSE06. The band gap in HSE06 is 1.47 eV, and without phonons nothing is absorbed between the two.", "The transition across r²SCAN+rVV10's least direct gap, at the zone-boundary point k = (0, 0.5, 0.5), is weak: its Kane energy 2|p|²/m is 0.55 eV, as a mean over polarisations (0.00 along a, 1.6 along b and 0.00 along c). No transition at that point up to 3.0 eV higher has a mean Kane energy of 1 eV. But absorption is strong just above that gap, so the transition across the least direct gap doesn't describe the edge.", "Some polarisation reaches 1 per μm at 1.54 eV, and at 2.51 eV all of them do, a spread of 0.97 eV. By axis, it is first reached at 1.98 eV along a, 1.54 eV along b and 2.51 eV along c.", "Up to 9 eV, the mean ε₂, smoothed by 0.1 eV, has peaks of 5.5 at 1.7 eV, 12 at 2.2 eV, 4.3 at 4.9 eV and 4.9 at 6.3 eV.", "Light of 589 nm lies above the direct gap, so the index there is the real part of a complex one, which we haven't tested and which can change fast with the wavelength. The mean index doesn't rise from 656 nm to 486, where it is 2.91 and 2.54, so it has no Abbe number.", "The mean indices, the absorption, its onsets and the efficiency are from n and k averaged over the three principal polarisations, whose permittivities are the eigenvalues of the complex tensor. The electronic permittivity is the mean of those eigenvalues in the static limit, and so needn't be the mean index squared. At 589 nm the three polarisations have indices of 1.92, 2.30 and 6.40, and coefficients 4πk/λ of 25, 0.21 and 39 per μm. Where the polarisations differ much, a real film or powder can be far from their mean, depending on its grains' size and orientation.", "Sunlight (AM1.5G) offers 30.2 mA/cm² above the band gap of 1.47 eV, of which a film 500 nm thick on a mirror, with no reflection at its front, absorbs 27.7 by direct transitions. With only the radiative loss of a perfect absorber with that gap, a film's efficiency would be 29.7%.", "Spin–orbit coupling, which is left out, narrows the band gap by 0.05 eV, and may move the onsets by as much.", "The remaining notes are on the crystal's structure and ground state.", "The crystal lies 33 meV per atom above another structure of this formula, one from the Materials Project in space group Cc.", "At its size, the gap in r²SCAN+rVV10 is typically 20 to 40% too narrow, by our tests, and can be under half the real one."]}, "run_times": {"this_property": ["HSE06 single point with band energies (5 atoms, 120 k-points, bands at 4 k-points): 14 s on 16 vCPUs (Intel Xeon).", "r²SCAN+rVV10 single point with independent-particle optics (5 atoms, 144 k-points, 72-point k-mesh for the optics, 49 bands, k·p interpolation between the k-points): 55 s on 4 vCPUs (Intel Xeon).", "r²SCAN+rVV10 single point with independent-particle optics (5 atoms, 144 k-points, 1 k-point for the optics, 14 empty bands): 34 s on 4 vCPUs (Intel Xeon).", "Together these used 9.7 vCPU-minutes."]}}